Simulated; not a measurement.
{"property": "core-level binding energies and their shifts (XPS)", "surface": "bare Ru(0001)", "species": "What this step leaves on the surface.", "step": "Dissociative adsorption, on bare Ru(0001): InMe₃ dissociates at its bond to Me", "equation": "InMe₃ → InMe₂* + Me*", "notation": "A star marks what is bound to the surface. Me is methyl.", "molecules": ["InMe₃, trimethylindium (TMIn)"], "structure_from": "r²SCAN+rVV10 in our DFT code relaxed it, after a search with a learned potential. In that functional the step's energy is -3.01 eV, where a negative one is downhill. That doesn't show that the step occurs, and the product may have lower forms.", "series": ["Core levels after a step on several surfaces: InMe₃ dissociates at its bond to Me, changing the surface", "Core levels after a step on bare Ru(0001): MMe₃ dissociates at its bond to Me, changing the central atom M"], "slab": "The slab was cut from the bulk crystal, with 4 atomic layers. The lowest 2 are held at the bulk's places. Here its cell has 64 Ru, In, 3 C and 9 H in all, on 1.01 nm², which makes 0.99 of the added species per nm².", "definition": "A binding energy is the energy that takes one electron out of that atom's core shell, with the other electrons relaxed and the nuclei held, as in the main line of an X-ray photoelectron spectrum (XPS). It counts from the Fermi level. For a shift from a gas, the clean face's work function is added. A shift is this line less the other, so that a positive one is a higher binding energy. Its initial-state part is the change in the depth of the shell's Kohn–Sham level without a hole, and its final-state part is the rest, which is negative where the hole is better screened. Satellites, multiplets and vibrations are left out.", "method": "Plane-wave PAW DFT in VASP 6.6.1, in r²SCAN, RPBE and PBEsol, all on that one structure, with a cutoff of 450 eV, real-space projectors, Gaussian smearing of 0.15 eV, a shifted 3×3 mesh, and the Coulomb kernel cut off across the vacuum. The PAW files are Ru, In_d, C and H. Each energy is the difference of two self-consistent total energies, with and without the hole (ΔSCF). The hole is spherical and has no spin, and the rest of the core is frozen. The runs have no spin. The electron goes to the Fermi level. Our own classical correction, for a charge and its mirror image with the calculated dipole, takes out the repulsion of the hole's periodic images. Charges are Bader's, from critic2, and count the hole's own. They're only a rough guide to a shift, since a hole makes its atom's basin swell, and the border between two atoms of one element moves easily. So a species' gain of Bader electrons overstates what the hole draws from the slab, most of all where its atom is bonded to the surface. A bond here is a distance within about 0.4 Å of the sum of two covalent radii.", "scale": "The calculation gives only differences, so each functional is made to match one measured line of each element, which no shift depends on: In 3d5/2 at 443.9 eV from the Fermi level in indium (as given by the X-Ray Data Booklet); C 1s at 290.84 eV in CH4 gas (as given by Wang and Chong, 2025); Ru 3d5/2 at 280 eV from the Fermi level in ruthenium (as given by the X-Ray Data Booklet).", "known_errors": "Our lab check was on faces of metals, clean and with atoms or small molecules. r²SCAN missed 19 measured shifts of the substrate's own top atoms by 0.07 eV on average, or 20% of their mean size (RPBE by 0.06 eV and PBEsol by 0.06 eV), and by 0.1 at most, and had the right sign in 15 of the 15 of 0.2 eV or more. It missed 34 binding energies by 0.20 eV on average, or 0.05% (RPBE by 0.26 eV and PBEsol by 0.27 eV), and by 0.7 at most. In a change of those from one species or surface to another it missed by 0.29 eV, or 23% of the changes' mean size. That met our own marks. It had no case like this one, with such a species on this sort of substrate, so these values' errors may be larger. The scale of In is set in a metallic crystal, and carries over to other materials less well. On such scales r²SCAN's binding energies of gases were off from measurements by -0.1 to +0.1 eV for Sn, -1.2 to -0.3 eV for Ti, -1.1 to -0.3 eV for Cr, +0.3 to +0.4 eV for Fe and +0.2 to +0.9 eV for Co (at most 0.3%), and no other element was tested. A distance between such a line and another element's has that error too, and shifts between like compounds should be surer. On the molecules by which we chose the PAW files, r²SCAN's shifts differed on average from those of all-electron PySCF, whose whole core relaxes, by 0.04 eV for In (2%; 3 molecules; 0.08 eV in the final-state part alone), 0.05 eV for C (1%; 10 molecules; 0.03 eV in the final-state part alone) and 0.34 eV for Ru (5%; 3 molecules; 0.07 eV in the final-state part alone). In tests on Al, Cu or Ru, a line moved by 0.02 eV on average and 0.07 at most with the holes twice as far apart, at the same coverage (6 holes, in PBEsol); by 0.01 eV on average and 0.02 at most with a finer k-mesh (6 holes, in PBEsol); by 0.04 eV on average and 0.14 at most with a cutoff of 600 eV and exact projectors (6 holes, in r²SCAN). At the top of a tall species the holes' distance moved one by 0.11 eV. No thicker slab of a metal was tested. No shift of a surface species from a free molecule was checked against measurements, and such a one also has the error of the face's vacuum level. The lines are for this coverage, and include the field of the species in the other cells. In three PBEsol tests outside metals, a quarter of the coverage moved a line by 0.14 to 0.37 eV, or 14 to 27% of the species' change to the vacuum level. A line also depends on its structure: bonds 0.02 Å shorter moved one molecule's Hf 4f by 0.22 eV.", "substrate": {"about": "Its own lines are of a hole in a supercell of 96 atoms of the bulk crystal, at the slab's calculated lattice. The scales' crystals have lattices of their own, so even a pure metal's line can differ a little from the one that sets its scale.", "binding_energy_eV": {"Ru 3d5/2": {"r²SCAN": 279.99, "RPBE": 280.0, "PBEsol": 279.99}}, "clean_face's_work_function_eV": {"r²SCAN": 5.05, "RPBE": 4.87, "PBEsol": 5.17}, "work_function_with_the_species_in_r²SCAN_eV": 4.55}, "lines": [{"line": "In 3d5/2", "atom": "In1", "which_is": "In in C2H6In, bonded to 2 C, and to 3 Ru of the surface", "atoms_like_it_with_itself": 1, "bond_lengths_ang": {"C": [2.19, 2.19], "surface Ru": [2.77, 2.78, 3.05]}, "height_over_the_clean_face's_outermost_heavy_atom_ang": 2.4, "binding_energy_eV": {"r²SCAN": 443.42, "RPBE": 443.46, "PBEsol": 443.46}, "shifts": [{"from": "free InMe3's In bonded to 3 C", "eV": {"r²SCAN": -2.02, "RPBE": -2.07, "PBEsol": -1.87}, "initial-state_part_in_r²SCAN_eV": 0.94, "final-state_part_in_r²SCAN_eV": -2.96}], "in_r²SCAN": {"bader_charge_without_and_with_the_hole_e": [0.85, 0.94], "species'_gain_of_bader_electrons_with_the_hole": 0.89, "correction_for_the_hole's_images_already_included_eV": -0.01}}, {"line": "C 1s", "atom": "C2", "which_is": "C in CH3, bonded to 3 H, and to 3 Ru of the surface", "atoms_like_it_with_itself": 1, "bond_lengths_ang": {"H": [1.11, 1.12, 1.12], "surface Ru": [2.28, 2.28, 2.3]}, "height_over_the_clean_face's_outermost_heavy_atom_ang": 1.7, "binding_energy_eV": {"r²SCAN": 284.11, "RPBE": 284.19, "PBEsol": 284.24}, "shifts": [{"from": "free InMe3's C bonded to 3 H and In", "eV": {"r²SCAN": -0.19, "RPBE": -0.28, "PBEsol": -0.06}, "initial-state_part_in_r²SCAN_eV": 2.62, "final-state_part_in_r²SCAN_eV": -2.81}], "in_r²SCAN": {"bader_charge_without_and_with_the_hole_e": [-0.45, -1.2], "species'_gain_of_bader_electrons_with_the_hole": 0.71, "correction_for_the_hole's_images_already_included_eV": 0.0}}, {"line": "C 1s", "atom": "C3", "which_is": "C in C2H6In, bonded to 3 H and In", "atoms_like_it_with_itself": 2, "bond_lengths_ang": {"H": [1.09, 1.09, 1.09], "In": [2.19]}, "height_over_the_clean_face's_outermost_heavy_atom_ang": 3.6, "binding_energy_eV": {"r²SCAN": 282.81, "RPBE": 282.9, "PBEsol": 282.91}, "shifts": [{"from": "free InMe3's C bonded to 3 H and In", "eV": {"r²SCAN": -1.49, "RPBE": -1.56, "PBEsol": -1.39}, "initial-state_part_in_r²SCAN_eV": 0.83, "final-state_part_in_r²SCAN_eV": -2.32}], "in_r²SCAN": {"bader_charge_without_and_with_the_hole_e": [-0.41, -1.22], "species'_gain_of_bader_electrons_with_the_hole": 0.61, "correction_for_the_hole's_images_already_included_eV": -0.09}}, {"line": "Ru 3d5/2", "atom": "Ru4", "which_is": "surface Ru bonded to 9 Ru, and to In of the species", "atoms_like_it_with_itself": 3, "bond_lengths_ang": {"Ru": "2.58 to 2.73", "species In": [2.78]}, "height_over_the_clean_face's_outermost_heavy_atom_ang": 0.0, "binding_energy_eV": {"r²SCAN": 279.65, "RPBE": 279.66, "PBEsol": 279.68}, "shifts": [{"from": "the substrate's own line", "eV": {"r²SCAN": -0.34, "RPBE": -0.34, "PBEsol": -0.31}, "initial-state_part_in_r²SCAN_eV": -0.28, "final-state_part_in_r²SCAN_eV": -0.06}], "in_r²SCAN": {"bader_charge_without_and_with_the_hole_e": [-0.11, -0.38], "correction_for_the_hole's_images_already_included_eV": 0.0}}, {"line": "Ru 3d5/2", "atom": "Ru5", "which_is": "surface Ru bonded to 9 Ru, and to C of the species", "atoms_like_it_with_itself": 3, "bond_lengths_ang": {"Ru": "2.59 to 2.73", "species C": [2.28]}, "height_over_the_clean_face's_outermost_heavy_atom_ang": 0.0, "binding_energy_eV": {"r²SCAN": 279.78, "RPBE": 279.79, "PBEsol": 279.81}, "shifts": [{"from": "the substrate's own line", "eV": {"r²SCAN": -0.21, "RPBE": -0.21, "PBEsol": -0.18}, "initial-state_part_in_r²SCAN_eV": -0.16, "final-state_part_in_r²SCAN_eV": -0.05}], "in_r²SCAN": {"bader_charge_without_and_with_the_hole_e": [0.06, -0.22], "correction_for_the_hole's_images_already_included_eV": 0.0}}], "agreement_of_the_functionals": {"shifts_whose_sign_they_agree_on": 4, "shifts_whose_sign_they_disagree_on": 0, "other_shifts_within_0.1_eV_of_zero_in_one_or_more": 1, "their_mean_span": "0.13 eV, or 15% of the shifts' mean size"}, "clean_face's_top_atoms'_binding_energies_in_r²SCAN_eV": ["Ru bonded to 9 Ru, 0.0 Å deep: 279.65", "Ru bonded to 12 Ru, 2.0 Å deep: 280.16"], "structure": {"about": "In Å, with z along the outward normal. The atoms with lines are numbered, and the rest of the species and the slab's nearest atoms follow.", "cell_ang": [[10.788, 0.0, 0.0], [-5.394, 9.343, 0.0], [0.0, 0.0, 21.0]], "atoms": ["In1 0.00 0.00 0.00", "C2 0.00 4.36 -0.66", "C3 1.83 0.08 1.20", "Ru4 -1.37 0.43 -2.38", "Ru5 1.33 5.09 -2.36", "C -1.83 -0.05 1.20", "H -1.56 0.10 2.25", "H -2.30 -1.02 1.06", "H -2.52 0.73 0.88", "H -0.89 4.88 -0.24", "H 0.00 3.35 -0.19", "H 0.89 4.88 -0.24", "H 1.56 0.29 2.24", "H 2.31 -0.90 1.13", "H 2.51 0.84 0.83", "Ru -1.33 5.09 -2.36", "Ru 0.00 2.79 -2.34", "Ru -1.35 -1.13 -4.43", "Ru 0.00 1.20 -4.43", "Ru -2.70 1.22 -4.45", "Ru 0.00 5.89 -4.43", "Ru 1.35 3.54 -4.43", "Ru 2.70 5.89 -4.44", "Ru -2.70 -1.90 -2.39", "Ru -4.05 0.43 -2.39", "Ru -2.73 2.75 -2.38", "Ru 0.00 -1.92 -2.37", "Ru 1.36 0.43 -2.38", "Ru 0.00 7.48 -2.39", "Ru 2.73 2.75 -2.38", "Ru 4.05 5.11 -2.38", "Ru -1.35 9.77 -2.39"]}, "run_times": ["the ground state of a slab in VASP, in PBEsol and then RPBE and then r²SCAN (77 atoms): 1,371 s on 16 vCPUs (Intel Xeon).", "a core hole of a slab in VASP, in PBEsol and then RPBE and then r²SCAN, 5 runs (77 atoms): 1,387 to 1,896 s each on 16 vCPUs (AMD EPYC, Intel Xeon)."]}